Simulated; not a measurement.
{"formula": "Mn4Pd5Pt4", "space_group": "I4/m", "property": "orbital make-up of the electronic states", "method": {"name": "r²SCAN, with Löwdin's projections of the states", "program": "our DFT code", "known_error": "In our tests on 61 crystals, our DFT code and VASP agreed within 0.05 eV on a centre and 1 point on a share nine times in ten, but another choice of orbitals often changes a share by 10 to 60% of itself, and typically moves a centre by 0.1 eV, or by 0.3 for an early metal's d and 0.7 for a metal's p."}, "notes": ["Our DFT code projects the states on free atoms' orbitals, made orthogonal by Löwdin's method, and our own script averages over energy, so counts and shares are approximate.", "A shell's centre is the mean energy of the middle 80% of its filled states, over all its element's atoms, and its marks are the means around their 10% and 90% points. Its count includes its share of the bonds, so a formally empty shell has one too.", "Energies are from the Fermi level, and states are counted down to −12 eV. A shell may have gaps between its marks, so its centre is a mean and needn't be a level. Weight in a distant band can pull a mark far out, and the centre too.", "Densities of states are of both spins, and are converged to about 5%, except beside narrow peaks and in dips. Those at the Fermi level are averaged over about 0.1 eV, so beside a steep edge they take in its tail.", "The rest of the states lies in shells that aren't named, such as most elements' outer s, or in no orbital, as between the atoms. Most metals' empty p shells aren't projected on, so their neighbours' counts and shares take in part of that weight.", "These states are calculated without spin–orbit coupling, which would split Pt 5d.", "The remaining notes are on the crystal's structure and ground state.", "r²SCAN can give a metal moments that are too large, or that the real one lacks, and can choose the wrong order."], "values": {"filled_shells": {"Mn 3d": {"electrons_per_atom": 5.4, "centre_eV": -3.07, "lower_mark_eV": -4.9, "upper_mark_eV": -1.2}, "Pd 4d": {"electrons_per_atom": 9.4, "centre_eV": -2.86, "lower_mark_eV": -4.9, "upper_mark_eV": -0.9}, "Pt 5d": {"electrons_per_atom": 9.1, "centre_eV": -3.12, "lower_mark_eV": -5.4, "upper_mark_eV": -0.8}}, "states_at_the_fermi_level_per_eV_per_atom": 0.59, "mean_states_per_eV_per_atom_in_ranges_from_the_fermi_level": {"−1.5 to 0 eV": 1.16, "−0.3 to 0 eV": 0.74, "0 to 0.3 eV": 0.44, "0 to 1.5 eV": 0.35}, "shares_at_the_fermi_level_percent": {"Pd 4d": 38, "Pt 5d": 34, "Mn 3d": 10, "the rest": 18}, "states_at_the_fermi_level_per_eV_per_atom_of_its_element": {"Mn 3d": 0.19, "Pd 4d": 0.58, "Pt 5d": 0.66}}, "structure": {"cell": {"a": 9.899, "c": 3.944}, "sites": [["Mn", "8h", 0.1464, 0.2302, 0], ["Pd", "2a", 0, 0, 0], ["Pd", "8h", 0.3085, 0.4534, 0], ["Pt", "8h", 0.0836, 0.6178, 0]], "relaxed_in": "r²SCAN", "starting_structure": "a calculated one from the Alexandria database"}, "ground_state": {"method": "r²SCAN", "program": "our DFT code", "energy_above_hull_meV_per_atom": 29, "magnetic_order": "antiferromagnetic"}, "notes_on_the_results": {"notes": ["Within 1.5 eV of the Fermi level the density of states, per eV and atom and averaged over about 0.1 eV, is highest (1.56) at the lower end of that range. Within 1.5 eV of the Fermi level it is lowest (0.28) at +0.35 eV."]}, "run_times": {"this_property": ["Our DFT code, r²SCAN single point with density of states (26 atoms, 144 k-points, 833-point k-mesh for the density of states, spin-polarised): 3.1 min on 16 vCPUs (AMD EPYC)."]}}